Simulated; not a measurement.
{"material": "amorphous Si₃N₄", "defect": "Si in place of N", "method": "These results are calculated by density functional theory, in the hybrid HSE06 unless a key names another functional. The film is modelled by 6 periodic cells, with no surface, which were chosen from 32 for a low energy, a wide gap and few dangling bonds. First learned NEP potentials quenched them from the melt at about 20 K/ps and a chosen density, with springs against gas molecules, and the learned PET-MAD-S 1.6 annealed those. r²SCAN then aged each by keeping whichever of over 100 local disturbances lowered it, and r²SCAN+rVV10 relaxed it to zero stress. Plain r²SCAN then relaxed its atoms once more. Each site is a random N atom of a cell. The film only relaxes about the defect, and isn't melted or annealed with it, so an impurity that was there during growth may be bonded otherwise. Our plane-wave PAW DFT code relaxed each charge at fixed volume and spin, first in r²SCAN (500 eV) from distorted starts and from the neighbouring charges' structures, and then in HSE06 (450 eV) from the best of those, at Γ. Spin–orbit coupling and zero-point motion are left out. Charged cells have Kumagai and Oba's correction, and vertical levels that of Gake et al., both in our own code, with the film's dielectric constants from perturbation theory in r²SCAN, at Γ in one to three of its cells.", "known_error": "In our tests, mostly on vacancies, H and main-group guests in oxides and nitrides, a site's thermodynamic level in HSE06 moved by 0.05 eV in VASP at the same structures (root mean square), by 0.2 in a cell four times as large, and by 0.2 with 60% more starts, which moved a mean of six sites by 0.1. Most hardly moved, and a few by 1 eV or more. Those starts moved HSE06's vertical levels by 0.4 eV, and formation energies in both HSE06 and r²SCAN by 0.2, apart from two sites in Si₃N₄. Where we compared them, HSE06's gaps of such cells lay from about 1.5 eV under measured ones (SiO₂ and AlN) to about 1 over (Nb₂O₅), so whether a level near an edge is in a real film's gap isn't settled.", "check_against_measurements": "We found no measured level of an identified defect in an amorphous nitride. In HSE06, eleven vertical levels in amorphous oxides were 0.9 eV from measured absorption, photoemission and detrapping energies (root mean square), which misses our bar of 0.6, though an absorption also has the attraction that these leave out. The error in a change was 1.2 eV, against 2.1 for predicting none. HSE06's thermodynamic levels in two silicate glasses failed against redox potentials in melts: under 80% of pairs were in order, and changes were worse than predicting none. A melt compensates each charge and these cells don't, and the errors follow the defect's charge, by about 1 eV for each unit.", "warnings": ["Some of these results are doubtful; see the notes after them."], "definitions": "A level is the Fermi level at which two relaxed charges are equal in energy, whatever barrier lies between them. A vertical level keeps the atoms of its first charge, and has no attraction between electron and hole. Each method's edges are its own highest filled and lowest empty levels of the same cell with nothing added. They can be tail states, and they and the film's own traps can lie on the miscoordinated atoms that a fast quench leaves. U is the level at which a charge gains an electron less that at which it loses one. It is given only at sites where every carrier is on or beside the defect, so its mean needn't be the difference of the mean levels. A carrier counts as spread if under about half of it lies in a sphere of 15 atoms' volume. So small a cell can't hold a shallow, hydrogen-like state. A state with no unpaired electron is spin-restricted. Each method has its own state of each charge, which is the lowest that it found, except that one with a spread carrier has to be 0.7 eV lower to count, and one with a carrier trapped elsewhere 0.5 eV. Charges that weren't tried can be lower, as the film itself can trap further carriers. A bond is any contact within 0.45 Å of the covalent radii's sum that no third atom bridges at over 80°. Formation energies have the Fermi level at the method's own valence edge, and exchange atoms with Si and N₂ molecules. They leave out what the glass itself gained, where undoing the defect shows a gain. An atom's spin or share is that in its Voronoi cell.", "charges_tried": ["+2", "+1", "0", "−1"], "site": "5 of 6", "place_angstrom": [3.44, 2.35, 5.84], "bonds_of_the_N_that_was_there_in_r2scan": "Si at 1.70, Si at 1.74, Si at 1.75 Å", "the_host_cells_atoms_by_number_of_bonds_in_r2scan": {"N": {"3": 62, "4": 2}, "Si": {"4": 46, "5": 2}}, "structure_before_relaxing_made_from_the_r2scan_host": {"lattice_angstrom": [[10.525, -0.231, 0.111], [-0.231, 10.888, -0.115], [0.111, -0.115, 10.634]], "positions_angstrom": {"N1": [6.14, 2.13, 5.63], "N2": [4.15, 8.65, 9.41], "N3": [0.0, 9.87, 6.11], "N4": [9.1, 1.1, 1.69], "N5": [2.66, 4.14, 2.03], "N6": [0.7, 3.73, 5.88], "N7": [0.6, 5.98, 2.21], "N8": [2.1, 9.37, 7.78], "N9": [10.3, 8.04, 4.06], "N10": [5.44, 8.87, 4.57], "N11": [0.12, 5.37, 7.87], "N12": [2.52, 6.54, 8.42], "N13": [10.25, 6.74, 10.46], "N14": [2.95, 8.1, 3.12], "N15": [2.86, 10.4, 5.28], "N16": [4.92, 2.4, 8.09], "N17": [0.61, 7.28, 6.35], "N18": [9.26, -0.08, 9.71], "N19": [9.66, 2.34, 9.97], "N20": [4.09, 3.38, 10.2], "N21": [3.01, 10.22, 1.38], "N22": [3.93, 6.18, 0.25], "N23": [1.98, 7.76, 0.43], "N24": [7.97, 9.68, 3.12], "N25": [8.22, 8.2, 5.68], "N26": [0.35, 0.19, 3.72], "N27": [6.12, 10.61, 1.55], "N28": [1.26, 1.12, 6.49], "N29": [5.15, 4.62, 6.05], "N30": [10.47, 2.83, 3.38], "N31": [7.03, 5.16, 3.85], "N32": [1.1, 1.26, 0.99], "N33": [8.49, 5.02, 9.68], "N34": [2.41, 1.85, 3.49], "N35": [1.78, 5.57, 4.56], "N36": [8.13, 8.81, 0.47], "N37": [6.83, 9.54, 8.66], "N38": [6.42, 5.4, 0.99], "N39": [5.69, 7.95, 1.97], "N40": [5.95, 7.3, 7.39], "N41": [8.55, 3.98, 1.61], "N42": [3.24, 7.78, 5.89], "N43": [8.38, 3.35, 5.62], "N44": [6.32, 7.19, 10.03], "N45": [8.67, 6.76, 2.26], "N46": [4.72, 10.14, 7.23], "N47": [7.15, 2.58, 10.06], "N48": [4.84, 0.74, 3.73], "N49": [4.03, 1.66, 1.36], "N50": [7.44, 1.88, 3.26], "N51": [3.21, 0.65, 9.47], "N52": [7.64, 5.71, 6.67], "N53": [7.04, 10.66, 5.75], "N54": [5.97, 4.81, 8.76], "N55": [2.23, 3.36, 8.13], "N56": [9.67, 5.49, 4.77], "N57": [7.55, 1.21, 7.78], "N58": [4.93, 3.42, 3.47], "N59": [4.44, 6.27, 3.86], "N60": [1.66, 4.91, 10.36], "N61": [8.75, 7.65, 8.43], "N62": [0.15, 9.09, 1.59], "N63": [9.34, 1.27, 5.51], "Si64": [6.0, 5.54, 7.22], "Si65": [1.6, 10.38, 6.49], "Si66": [8.34, 9.19, 9.41], "Si67": [9.95, 9.41, 3.14], "Si68": [3.11, 4.68, 0.42], "Si69": [2.07, 8.8, 1.75], "Si70": [3.39, 1.04, 4.69], "Si71": [2.76, 0.76, 0.57], "Si72": [5.68, 3.25, 9.38], "Si73": [6.94, 5.61, 9.91], "Si74": [6.44, 10.62, 7.35], "Si75": [1.4, 4.75, 3.05], "Si76": [4.68, 0.23, 2.08], "Si77": [8.56, 3.54, 10.53], "Si78": [7.62, 5.35, 2.2], "Si79": [7.73, 0.42, 2.46], "Si80": [8.31, 1.43, 9.26], "Si81": [0.03, 0.45, 5.46], "Si82": [3.52, 10.02, 8.53], "Si83": [10.05, 1.04, 0.24], "Si84": [0.92, 6.4, 0.55], "Si85": [4.72, 7.88, 3.34], "Si86": [3.43, 2.38, 8.95], "Si87": [5.4, 6.75, 0.8], "Si88": [5.9, 2.08, 3.99], "Si89": [7.67, 7.37, 7.05], "Si90": [4.92, 2.91, 6.47], "Si91": [7.75, 1.63, 6.09], "Si92": [7.14, 9.31, 4.81], "Si93": [3.21, 7.25, 9.87], "Si94": [9.61, 6.15, 8.97], "Si95": [9.91, 2.84, 5.18], "Si96": [3.59, 2.8, 2.58], "Si97": [9.41, 7.81, 1.01], "Si98": [4.15, 9.3, 5.74], "Si99": [8.1, 4.95, 5.23], "Si100": [0.47, 5.53, 5.91], "Si101": [5.34, 4.91, 4.3], "Si102": [8.87, 2.61, 2.54], "Si103": [2.08, 7.7, 7.17], "Si104": [0.91, 1.52, 2.78], "Si105": [9.96, 6.51, 3.39], "Si106": [2.89, 6.87, 4.43], "Si107": [6.92, 9.07, 1.65], "Si108": [1.61, 4.97, 8.63], "Si109": [10.02, 8.13, 5.72], "Si110": [5.72, 8.21, 8.82], "Si111": [1.89, 2.71, 6.55], "Si112": [3.44, 2.35, 5.84]}}, "gap_in_hse06_ev": 4.1, "gap_in_r2scan_ev": 3.12, "levels": [{"charges": "+2/+1", "above_valence_edge_in_hse06_ev": 0.58, "below_conduction_edge_in_hse06_ev": 3.53, "above_valence_edge_in_r2scan_ev": 0.11}, {"charges": "+1/0", "above_valence_edge_in_hse06_ev": 2.91, "below_conduction_edge_in_hse06_ev": 1.2, "above_valence_edge_in_r2scan_ev": 2.24}, {"charges": "0/−1", "above_valence_edge_in_hse06_ev": 2.86, "below_conduction_edge_in_hse06_ev": 1.24, "above_valence_edge_in_r2scan_ev": 2.28}, {"charges": "+1/−1", "above_valence_edge_in_hse06_ev": 2.89, "below_conduction_edge_in_hse06_ev": 1.22, "above_valence_edge_in_r2scan_ev": 2.26}], "vertical_levels": [{"from_charge": "+1", "to_charge": "0", "above_valence_edge_in_hse06_ev": 3.65, "below_conduction_edge_in_hse06_ev": 0.46}, {"from_charge": "0", "to_charge": "+1", "above_valence_edge_in_hse06_ev": 1.59, "below_conduction_edge_in_hse06_ev": 2.51}, {"from_charge": "0", "to_charge": "−1", "above_valence_edge_in_hse06_ev": 4.02, "below_conduction_edge_in_hse06_ev": 0.08}, {"from_charge": "−1", "to_charge": "0", "above_valence_edge_in_hse06_ev": 1.6, "below_conduction_edge_in_hse06_ev": 2.51}], "u_by_charge_in_hse06_ev": {"+1": 2.33, "0": -0.04}, "states_in_hse06": [{"charge": "+2", "unpaired_electrons": 1, "carriers": "on or beside the defect", "lowest_of_the_charges_tried_at_fermi_levels": "below 0.58 eV", "formation_energy_in_r2scan_ev": 4.37, "correction_included_in_hse06_ev": 0.99, "bonds_of_the_added_Si": "N at 1.70, N at 1.82, Si at 2.25 Å", "new_bonds_between_anions": ["N6–Si112 at 1.82 Å", "N35–Si112 at 1.70 Å"], "atoms_with_most_spin": [{"atom": "Si112", "spin": 0.24}, {"atom": "Si70", "spin": 0.17, "from_the_added_atom_angstrom": 3.4, "bonds": "N at 1.69, N at 1.75, N at 1.76 Å"}, {"atom": "N1", "spin": 0.15, "from_the_added_atom_angstrom": 4.6, "bonds": "Si at 1.67, Si at 1.67, Si at 1.77 Å"}], "unpaired_electrons_tried_in_either_method": [1, 3], "starts": {"HSE06": 1, "r²SCAN": 16}, "largest_force_ev_per_angstrom": 0.02, "relaxed_positions_of_atoms_that_moved_over_0.15_angstrom": {"N3": [0.04, 10.01, 6.12], "N5": [2.64, 3.98, 1.81], "N16": [4.81, 2.39, 7.95], "N17": [0.47, 7.51, 6.56], "N28": [1.42, 1.21, 6.4], "N35": [1.94, 5.84, 5.37], "N42": [3.27, 7.98, 6.03], "Si75": [1.28, 4.41, 2.77], "Si90": [4.84, 2.87, 6.32], "Si100": [0.36, 5.81, 6.15], "Si103": [2.05, 7.82, 7.25], "Si106": [2.93, 7.02, 4.67], "Si109": [9.97, 8.28, 5.8], "Si111": [1.74, 2.8, 6.69], "Si112": [2.12, 4.23, 4.85]}}, {"charge": "+1", "unpaired_electrons": 0, "carriers": "on or beside the defect", "lowest_of_the_charges_tried_at_fermi_levels": "above 0.58 eV and below 2.89 eV", "formation_energy_in_r2scan_ev": 4.48, "correction_included_in_hse06_ev": 0.3, "bonds_of_the_added_Si": "N at 1.71, N at 1.87, Si at 2.24, Si at 2.25 Å", "new_bonds_between_anions": ["N6–Si112 at 1.87 Å", "N35–Si112 at 1.71 Å"], "shortest_new_or_shortened_unbridged_contacts_between_the_films_cations": ["Si70–Si90 at 2.57 Å"], "unpaired_electrons_tried_in_either_method": [0, 2], "starts": {"HSE06": 1, "r²SCAN": 22}, "largest_force_ev_per_angstrom": 0.026, "relaxed_positions_of_atoms_that_moved_over_0.15_angstrom": {"N3": [0.05, 10.04, 6.12], "N5": [2.66, 4.0, 1.83], "N6": [0.58, 3.86, 5.84], "N16": [4.81, 2.37, 7.95], "N17": [0.46, 7.52, 6.57], "N28": [1.46, 1.26, 6.35], "N35": [1.92, 5.88, 5.37], "N42": [3.28, 7.98, 6.03], "Si70": [3.53, 1.14, 4.76], "Si75": [1.3, 4.42, 2.79], "Si81": [0.13, 0.57, 5.4], "Si90": [4.82, 2.76, 6.28], "Si95": [9.83, 2.92, 5.07], "Si100": [0.34, 5.81, 6.15], "Si103": [2.05, 7.83, 7.24], "Si106": [2.92, 7.03, 4.67], "Si109": [9.98, 8.3, 5.8], "Si111": [1.78, 2.88, 6.62], "Si112": [2.13, 4.25, 4.88]}}, {"charge": "0", "unpaired_electrons": 1, "carriers": "on or beside the defect", "formation_energy_in_r2scan_ev": 6.72, "bonds_of_the_added_Si": "N at 1.75, Si at 2.27, Si at 2.28 Å", "new_bonds_between_anions": ["N35–Si112 at 1.75 Å"], "shortest_new_or_shortened_unbridged_contacts_between_the_films_cations": ["Si70–Si90 at 2.54 Å"], "atoms_with_most_spin": [{"atom": "Si112", "spin": 0.43}], "unpaired_electrons_tried_in_either_method": [1], "starts": {"HSE06": 2, "r²SCAN": 21}, "largest_force_ev_per_angstrom": 0.017, "relaxed_positions_of_atoms_that_moved_over_0.15_angstrom": {"N3": [0.05, 10.05, 6.11], "N5": [2.66, 4.0, 1.83], "N6": [0.38, 3.89, 6.02], "N15": [2.95, 10.51, 5.32], "N16": [4.79, 2.38, 7.94], "N17": [0.47, 7.49, 6.55], "N28": [1.46, 1.3, 6.33], "N35": [1.95, 5.83, 5.39], "N42": [3.28, 7.99, 6.03], "N43": [8.24, 3.37, 5.38], "Si70": [3.53, 1.15, 4.75], "Si72": [5.65, 3.2, 9.23], "Si75": [1.34, 4.43, 2.88], "Si81": [0.13, 0.59, 5.4], "Si90": [4.81, 2.75, 6.26], "Si95": [9.82, 2.95, 5.1], "Si100": [0.35, 5.73, 6.14], "Si106": [2.91, 7.02, 4.68], "Si109": [10.0, 8.3, 5.79], "Si111": [1.7, 2.97, 6.57], "Si112": [2.47, 4.25, 4.85]}}, {"charge": "−1", "unpaired_electrons": 0, "lowest_of_the_charges_tried_at_fermi_levels": "above 2.89 eV", "formation_energy_in_r2scan_ev": 8.99, "correction_included_in_hse06_ev": 0.09, "bonds_of_the_added_Si": "N at 1.79, Si at 2.29, Si at 2.31, Si at 2.48 Å", "new_bonds_between_anions": ["N35–Si112 at 1.79 Å"], "shortest_new_or_shortened_unbridged_contacts_between_the_films_cations": ["Si70–Si90 at 2.56 Å"], "other_minima": [{"uncorrected_energy_over_this_in_hse06_ev": 0.37, "unpaired_electrons": 0}], "unpaired_electrons_tried_in_either_method": [0], "starts": {"HSE06": 2, "r²SCAN": 14}, "largest_force_ev_per_angstrom": 0.035, "relaxed_positions_of_atoms_that_moved_over_0.15_angstrom": {"N3": [0.05, 10.06, 6.09], "N5": [2.67, 3.99, 1.81], "N6": [0.31, 3.9, 6.09], "N7": [0.69, 5.93, 2.32], "N8": [2.08, 9.52, 7.8], "N11": [0.11, 5.5, 7.97], "N14": [2.9, 8.21, 3.24], "N15": [2.96, 10.53, 5.32], "N16": [4.8, 2.36, 7.94], "N17": [0.47, 7.49, 6.53], "N28": [1.46, 1.32, 6.3], "N31": [6.89, 5.28, 3.83], "N35": [1.94, 5.83, 5.38], "N42": [3.27, 8.01, 6.02], "N43": [8.21, 3.37, 5.35], "N58": [5.09, 3.36, 3.25], "N59": [4.36, 6.38, 3.98], "Si65": [1.67, 10.53, 6.48], "Si70": [3.54, 1.16, 4.73], "Si72": [5.65, 3.19, 9.23], "Si75": [1.37, 4.43, 2.91], "Si81": [0.13, 0.61, 5.39], "Si90": [4.82, 2.75, 6.27], "Si95": [9.8, 2.97, 5.12], "Si98": [4.22, 9.43, 5.78], "Si99": [8.0, 5.01, 5.14], "Si100": [0.34, 5.71, 6.13], "Si101": [5.01, 4.82, 4.29], "Si106": [2.89, 7.04, 4.66], "Si109": [10.0, 8.3, 5.78], "Si111": [1.71, 3.03, 6.49], "Si112": [2.65, 4.29, 4.81]}}], "notes_on_the_results": {"warnings": ["In Si₃N₄, in both HSE06 and r²SCAN, a longer search lowered a few sites of defects in place of N by 2 eV or more, as the network rebonded about them, so these formation energies are the least settled."]}}